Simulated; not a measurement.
{"formula": "Nb3SIBr3Cl3", "space_group": "P3m1", "property": "effective masses", "method": {"name": "r²SCAN+rVV10 without spin–orbit coupling or phonons, as the bare bands' conductivity masses, averaged over each edge's carriers at 300 K", "program": "The DFT code and BoltzTraP2 26.3.1"}, "notes": ["A carrier's mass is the harmonic mean over directions.", "The distance to the next band is the least at one k-point, among the states within 0.1 eV of the edge."], "caution": "Some of these results are doubtful; see the notes after them.", "values": {"electron_mass_mₑ": 3.8, "electron_masses_by_direction_mₑ": {"in the ab plane": 7.2, "along c": 2.0}, "electron_density_of_states_mass_mₑ": 6.4, "effective_density_of_conduction_states_at_300_K_per_cm3": 4.1e+20, "conduction_bottom_at": "M", "distance_to_the_next_conduction_band_eV": 0.71, "hole_mass_mₑ": 7.8, "hole_masses_by_direction_mₑ": {"in the ab plane": 7.1, "along c": 9.7}, "hole_density_of_states_mass_mₑ": 14, "effective_density_of_valence_states_at_300_K_per_cm3": 1.3e+21, "valence_top_at": "M", "distance_to_the_next_valence_band_eV": 0.0}, "structure": {"cell": {"a": 7.111, "c": 6.285}, "sites": [["Nb", "3d", 0.133, 0.867, 0], ["S", "1a", 0, 0, 0.2793], ["I", "1b", "1/3", "2/3", 0.738], ["Br", "3d", 0.5026, 0.4974, 0.2249], ["Cl", "3d", 0.8373, 0.1627, 0.7525]], "relaxed_in": "r²SCAN+rVV10", "starting_structure": "a calculated one from the Open Quantum Materials Database"}, "ground_state": {"method": "r²SCAN+rVV10", "program": "dft", "energy_above_hull_meV_per_atom": 0, "magnetic_order": "none"}, "notes_on_the_results": {"notes": ["The remaining notes are on the crystal's structure and ground state.", "At its size, the gap in r²SCAN+rVV10 is typically 20 to 40% too narrow, by our tests, and can be under half the real one."], "on_the_method": {"known_error": "We have no test on bands as narrow as its electrons' and holes', whose masses depend strongly on the functional, and whose real carriers often hop as small polarons."}}, "run_times": {"this_property": ["r²SCAN+rVV10 single point with band energies, 2 runs (11 atoms, 48 k-points): 11 s (bands at 1 k-point) and 18 s (bands at 31 k-points) on 4 vCPUs (Intel Xeon).", "r²SCAN+rVV10 single point with band energies, 3 runs (11 atoms, 48 k-points): from 15 s (bands at 147 k-points) to 21 s (bands at 320 k-points) on 16 vCPUs (AMD EPYC), summing to 53 s.", "BoltzTraP2, band interpolation and Boltzmann transport (11 atoms, 3 bands, 150 irreducible k-points): 3 s on 4 vCPUs (Intel Xeon).", "Together these used 16 vCPU-minutes."]}}